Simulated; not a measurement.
{"formula": "Mg3Rh2Pt", "space_group": "Cmmm", "property": "orbital make-up of the electronic states", "method": {"name": "r²SCAN, with Löwdin's projections of the states", "program": "our DFT code", "known_error": "In our tests on 61 crystals, our DFT code and VASP agreed within 0.05 eV on a centre and 1 point on a share nine times in ten, but another choice of orbitals often changes a share by 10 to 60% of itself, and typically moves a centre by 0.1 eV, or by 0.3 for an early metal's d and 0.7 for a metal's p."}, "notes": ["Our DFT code projects the states on free atoms' orbitals, made orthogonal by Löwdin's method, and our own script averages over energy, so counts and shares are approximate.", "A shell's centre is the mean energy of the middle 80% of its filled states, over all its element's atoms, and its marks are the means around their 10% and 90% points. Its count includes its share of the bonds, so a formally empty shell has one too.", "Energies are from the Fermi level, and states are counted down to −12 eV. A shell may have gaps between its marks, so its centre is a mean and needn't be a level. Weight in a distant band can pull a mark far out, and the centre too.", "Densities of states are of both spins, and are converged to about 5%, except beside narrow peaks and in dips. Those at the Fermi level are averaged over about 0.1 eV, so beside a steep edge they take in its tail.", "The rest of the states lies in shells that aren't named, such as most elements' outer s, or in no orbital, as between the atoms. Most metals' empty p shells aren't projected on, so their neighbours' counts and shares take in part of that weight.", "These states are calculated without spin–orbit coupling, which would split Pt 5d."], "values": {"filled_shells": {"Rh 4d": {"electrons_per_atom": 8.9, "centre_eV": -1.74, "lower_mark_eV": -3.4, "upper_mark_eV": -0.6}, "Pt 5d": {"electrons_per_atom": 9.4, "centre_eV": -3.11, "lower_mark_eV": -4.4, "upper_mark_eV": -1.4}}, "states_at_the_fermi_level_per_eV_per_atom": 0.38, "mean_states_per_eV_per_atom_in_ranges_from_the_fermi_level": {"−1.5 to 0 eV": 1.16, "−0.3 to 0 eV": 0.44, "0 to 0.3 eV": 0.34, "0 to 1.5 eV": 0.23}, "shares_at_the_fermi_level_percent": {"Rh 4d": 48, "Pt 5d": 13, "the rest": 39}, "states_at_the_fermi_level_per_eV_per_atom_of_its_element": {"Rh 4d": 0.54, "Pt 5d": 0.29}}, "structure": {"cell": {"a": 4.367, "b": 13.097, "c": 3.13}, "sites": [["Mg", "2a", 0, 0, 0], ["Mg", "4i", 0, 0.331, 0], ["Rh", "4j", 0, 0.1658, 0.5], ["Pt", "2c", 0.5, 0, 0.5]], "relaxed_in": "r²SCAN", "starting_structure": "a calculated one from the Alexandria database"}, "ground_state": {"method": "r²SCAN", "program": "our DFT code", "energy_above_hull_meV_per_atom": 11, "magnetic_order": "none"}, "notes_on_the_results": {"notes": ["Within 1.5 eV of the Fermi level the density of states, per eV and atom and averaged over about 0.1 eV, is highest (1.91) at −1.10 eV. It stays above half of that from −2.03 to −0.48 eV, which reaches beyond those 1.5 eV. Within 1.5 eV of the Fermi level it is lowest (0.15) at +0.90 eV.", "The remaining notes are on the crystal's structure and ground state.", "The crystal lies 11 meV per atom above another structure of this formula, one built by analogy with a form of Rh₂PtZn₃, in space group P-3m1."]}, "run_times": {"this_property": ["Our DFT code, r²SCAN single point with density of states (6 atoms, 891 k-points, 5,376-point k-mesh for the density of states): 22 s on 16 vCPUs (AMD EPYC)."]}}